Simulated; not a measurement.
{"formula": "Th(BH4)3", "space_group": "Fm-3c", "property": "electric field gradients and quadrupole couplings", "method": {"name": "r²SCAN", "program": "dft", "known_error": "In our tests on 74 crystals, none a known magnet or with a U, 83 quadrupole couplings lay typically 10% from the measured ones, but small ones can be far off, and in four salts with nearly degenerate d orbitals Fe's Mössbauer splittings were mostly 1.6 to 3 times too large."}, "notes": ["The gradients are for atoms at rest. Vzz is the tensor's principal value of largest size. A coupling is the size of eQVzz/h, for the isotope's tabulated quadrupole moment Q (Stone, IAEA, INDC(NDS)-0833, 2021).", "Spin–orbit coupling is left out, which can move the gradients at and beside Th. In our tests it moved some heavy elements' by next to nothing, and Bi's in Bi₂Se₃ by over half.", "The gradients are those of the magnetic state, whose order, uneven filling of the orbitals or slight distortion can give a site a gradient or an asymmetry that the structure's symmetry forbids. Where it makes a site's atoms differ, the largest is given. An NQR line leaves out the hyperfine field of that order, which would split it.", "Our tests had no ²H."], "caution": "Some of these results are doubtful; see the notes after them.", "values": {"sites": {"Th": {"Vzz_1e21_V_per_m2": 0.0}, "B": {"Vzz_1e21_V_per_m2": -0.11, "asymmetry": 0.0, "Vzz_axis": "along ⟨100⟩", "isotope": "11B", "quadrupole_coupling_size_MHz": 0.111, "highest_NQR_line_MHz": 0.056}, "H": {"Vzz_1e21_V_per_m2": 1.67, "asymmetry": 0.23, "isotope": "2H", "quadrupole_coupling_size_MHz": 0.115, "highest_NQR_line_MHz": 0.093}}}, "structure": {"cell": {"a": 11.477}, "sites": [["Th", "8b", 0, 0, 0], ["B", "24c", 0.25, 0, 0], ["H", "96i", 0, 0.0888, 0.19]], "relaxed_in": "r²SCAN", "starting_structure": "a calculated one from the Alexandria database"}, "ground_state": {"method": "r²SCAN", "program": "dft", "energy_above_hull_meV_per_atom": 52, "magnetic_order": "ferromagnetic"}, "notes_on_the_results": {"notes": ["Among the atoms of B, Vzz lies along 3 different directions.", "By Löwdin's projections, B's p orbital along the axis of Vzz holds 0.93 electrons, and the two across it 0.88 each on average. These counts move charge from anions to cations, so they compare only between sites with like neighbours, and to about 0.03 electron. In our tests an imbalance of under 0.2 electron followed the gradient poorly.", "At H, a coarser mesh of k-points may change the gradient by up to a quarter, or by 0.04 × 10²¹ V/m² where it is small.", "The remaining notes are on the crystal's structure and ground state.", "DFT often gives a metal weak moments that the real one lacks, so this one's may not be real.", "The ground state's Fermi level lies about 0.5 eV above a gap of about 5.2 eV, with 2 electrons between them for every 32 atoms."]}, "run_times": {"this_property": ["r²SCAN single point with electric field gradients, 2 runs (32 atoms, spin-polarised): 23 s (5×5×5 k-mesh) and 41 s (7×7×7 k-mesh) on 16 vCPUs (Intel Xeon).", "r²SCAN single point (32 atoms, 6×6×6 k-mesh, spin-polarised): 23 s on 16 vCPUs (Intel Xeon).", "Together these used 23 vCPU-minutes."]}}